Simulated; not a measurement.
{"formula": "TeI4", "space_group": "I4_1/amd", "property": "relaxed structure and ground state", "method": {"name": "r²SCAN", "program": "dft", "spin_orbit_shift_from": {"band gap": "r²SCAN+SOC", "formation energy": "r²SCAN+SOC"}, "in_general": "The crystal is relaxed with density functional theory in a plane-wave PAW code, using r²SCAN, a meta-GGA functional, with spin. DFT starts from a learned potential's guess (PET-MAD or PET-OMat) where that lies near the starting structure, and from the starting structure too where the guess goes far. A few collinear magnetic orders are tried wherever a moment survives, and the relaxation keeps the starting symmetry unless such an order lowers it. All this is at 0 K, for perfectly ordered crystals, without zero-point energy, spin–orbit coupling, a Hubbard U or long-range dispersion forces."}, "caution": "Some of these results are doubtful; see the notes after them.", "structure": {"origin_choice": 2, "cell": {"a": 17.383, "c": 12.085}, "sites": [["Te", "16h", 0, 0.1121, 0.2301], ["I", "16h", 0, 0.1238, 0.5015], ["I", "16h", 0, 0.1267, 0.0014], ["I", "32i", 0.1196, 0.0055, 0.2404]], "relaxed_in": "r²SCAN", "starting_structure": "a calculated one from the Materials Project", "before_relaxation": {"space_group": "I4_1/amd", "origin_choice": 2, "cell": {"a": 17.337, "c": 12.095}, "sites": [["Te", "16h", 0, 0.1116, 0.23], ["I", "16h", 0, 0.124, 0.5014], ["I", "16h", 0, 0.1259, 0.0015], ["I", "32i", 0.1201, 0.0045, 0.2399]]}}, "values": {"volume_Å3_per_atom": 45.65, "density_g_per_cm3": 4.62, "formation_energy_eV_per_atom": -0.136, "cohesive_energy_eV_per_atom": 1.6, "band_gap_eV": 1.95, "least_direct_gap_eV": 1.98, "formation_energy_with_spin_orbit_eV_per_atom": -0.131, "band_gap_with_spin_orbit_eV": 1.65, "magnetic_order": "none"}, "notes_on_the_results": {"notes": ["Relaxed TeI₄: space group I4_1/amd, 40 atoms in the primitive cell, 45.65 Å³ per atom, 4.62 g/cm³", "Neighbours: Te has 6 I (3 at 2.78 to 2.79 and 3 at 3.26 to 3.29 Å). I1 has 3 Te (2 at 3.26 and 1 at 3.29 Å). I2 has 1 Te at 2.78 Å. I3 has 1 Te at 2.79 Å.", "The strongest bonds, judged by their lengths, form separate Te₄I₁₆ groups, and the shortest contact between those is I–I at 4.26 Å.", "Formation energy: −0.136 eV per atom, from trigonal Te (space group P3_121) and solid I₂ (space group Cmce).", "Magnetism: no moments survive from a start with parallel spins.", "Band gap (r²SCAN): 1.95 eV, indirect, from the zone-boundary point k = (0.5, 0, 0.5) to a point near k = (0, 0, 0.53). At their nearest, the two edges' k-points lie 0.18 Å⁻¹ apart. The least direct gap is 1.98 eV, at a point near k = (0.31, 0, 0.49). Here k is in the reciprocal axes of the conventional cell.", "Band gap in r²SCAN, with spin–orbit coupling: 1.65 eV, against 1.95 eV without it. The edges weren't searched for, so the gap with it may be narrower. With it the gap is direct, or nearly so.", "In r²SCAN the coupling raises the formation energy by 0.005 eV per atom, to −0.131."], "on_the_method": {"caveats": ["The edges weren't searched for, so the gap with spin–orbit coupling may be narrower. With it the gap is direct, or nearly so."]}}, "run_times": {"this_calculation": ["The learned potential PET-MAD, first guess at the structure, which DFT may not use (40 atoms): 12 s on 4 vCPUs (AMD EPYC).", "r²SCAN single point (40 atoms, 2×2×2 k-mesh, spin-polarised): 30 s on 16 vCPUs (AMD EPYC).", "r²SCAN single point (40 atoms, 4 k-points): 26 s on 4 vCPUs (AMD EPYC).", "r²SCAN relaxation, 2 runs (40 atoms): 32 s (2×2×2 k-mesh, 6 steps) and 32 s (3×3×3 k-mesh, 2 steps) on 16 vCPUs (AMD EPYC).", "r²SCAN single point with band energies, 3 runs (40 atoms, 2×2×2 k-mesh): from 70 s (bands at 30 k-points) to 1.7 min (bands at 41 k-points) on 16 vCPUs, summing to 4.3 min.", "r²SCAN+SOC single point with band energies (40 atoms, 4 k-points, bands at 9 k-points): 79 s on 16 vCPUs (AMD EPYC).", "Together these used 2.0 vCPU-hours."]}}